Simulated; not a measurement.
{"formula": "SrNi4B4", "space_group": "P4_2/n", "property": "orbital make-up of the electronic states", "method": {"name": "r²SCAN, with Löwdin's projections of the states", "program": "our DFT code", "known_error": "In our tests on 61 crystals, our DFT code and VASP agreed within 0.05 eV on a centre and 1 point on a share nine times in ten, but another choice of orbitals often changes a share by 10 to 60% of itself, and typically moves a centre by 0.1 eV, or by 0.3 for an early metal's d and 0.7 for a metal's p."}, "notes": ["Our DFT code projects the states on free atoms' orbitals, made orthogonal by Löwdin's method, and our own script averages over energy, so counts and shares are approximate.", "A shell's centre is the mean energy of the middle 80% of its filled states, over all its element's atoms, and its marks are the means around their 10% and 90% points. Its count includes its share of the bonds, so a formally empty shell has one too.", "Energies are from the Fermi level, and states are counted down to −12 eV, or −17 for B 2p. A shell may have gaps between its marks, so its centre is a mean and needn't be a level. Weight in a distant band can pull a mark far out, and the centre too.", "Densities of states are of both spins, and are converged to about 5%, except beside narrow peaks and in dips. Those at the Fermi level are averaged over about 0.1 eV, so beside a steep edge they take in its tail.", "The rest of the states lies in shells that aren't named, such as most elements' outer s, or in no orbital, as between the atoms. Most metals' empty p shells aren't projected on, so their neighbours' counts and shares take in part of that weight.", "The empty d shell of Sr is projected on for the shares, and not for the counts.", "The d shell of Sr is wide enough to take in part of the neighbours' states, so its weight at the Fermi level can be too high."], "values": {"filled_shells": {"Ni 3d": {"electrons_per_atom": 8.7, "centre_eV": -2.67, "lower_mark_eV": -4.7, "upper_mark_eV": -1.0}, "B 2p": {"electrons_per_atom": 2.7, "centre_eV": -4.17, "lower_mark_eV": -7.8, "upper_mark_eV": -1.0}}, "states_at_the_fermi_level_per_eV_per_atom": 0.39, "mean_states_per_eV_per_atom_in_ranges_from_the_fermi_level": {"−1.5 to 0 eV": 0.55, "−0.3 to 0 eV": 0.48, "0 to 0.3 eV": 0.32, "0 to 1.5 eV": 0.33}, "shares_at_the_fermi_level_percent": {"Ni 3d": 56, "B 2p": 28, "Sr 4d": 7, "the rest": 8}, "states_at_the_fermi_level_per_eV_per_atom_of_its_element": {"Sr 4d": 0.25, "Ni 3d": 0.49, "B 2p": 0.25}}, "structure": {"origin_choice": 2, "cell": {"a": 7.261, "c": 3.695}, "sites": [["Sr", "2a", 0.25, 0.25, 0.25], ["Ni", "8g", 0.1093, 0.6466, 0.1562], ["B", "8g", 0.0446, 0.9194, 0.1551]], "relaxed_in": "r²SCAN", "starting_structure": "a calculated one from the Alexandria database"}, "ground_state": {"method": "r²SCAN", "program": "our DFT code", "energy_above_hull_meV_per_atom": 112, "magnetic_order": "none"}, "notes_on_the_results": {"notes": ["Within 1.5 eV of the Fermi level the density of states, per eV and atom and averaged over about 0.1 eV, is highest (1.23) at the lower end of that range. Within 1.5 eV of the Fermi level it is lowest (0.27) at +0.85 eV."]}, "run_times": {"this_property": ["Our DFT code, r²SCAN single point with density of states, 2 runs (18 atoms, 250 k-points, 1,458-point k-mesh for the density of states): 38 to 45 s each on 16 vCPUs (Intel Xeon).", "Of these, the runs added for the analysis of the shells (methods run: r²SCAN) used 10 vCPU-minutes.", "Of these, the runs added for the analysis of the Fermi level (methods run: r²SCAN) used 12 vCPU-minutes.", "A calculation may also rest on runs that weren't added for it."]}}